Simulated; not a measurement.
{"series": "Ions by the loss of NH2 from Al(NH2)ₙ, in the gas", "what_changes": "the number of NH2 ligands, n", "about": "These values are gathered from the members' own records, and the series may have further members that aren't given here. A pair of members is compared in the methods that have both. The methods disagree on it if two put it in opposite orders, each by more than any stated margin, and it's otherwise too close to tell if one is within that margin. Signs are counted likewise. A percentage is null where the mean size is within the margin. Agreement between methods doesn't show that they're right.", "quantities": [{"quantity": "the threshold at 0 K of dissociative attachment, with the electron on what is lost, in eV", "methods_and_checks": ["A threshold is the least energy that an electron has to bring for the parts at rest, with no barrier or resonance calculated, and a negative one means that the step gives out energy. Single points in PySCF, in a triple-zeta basis with diffuse functions (quadruple zeta for CCSD(T)), on ωB97X-D3(BJ) structures, with a shared spin–orbit shift and, unless the value is vertical, zero-point energy. A member may never have been made. Each ion has the lowest form that any start reached. Other isomers weren't searched for, and may lie lower. Thresholds of attachment aren't checked against measurements."], "members": [{"member": "e⁻ + Al(NH2) → Al + NH2⁻", "ωB97M-V": 3.77, "PBE0-D3(BJ)": 3.67, "r²SCAN-D4": 3.64, "B2GP-PLYP-D3(BJ)": 3.68, "CCSD(T)": 3.64}, {"member": "e⁻ + Al(NH2)2 → Al(NH2) + NH2⁻", "ωB97M-V": 1.8, "PBE0-D3(BJ)": 2.13, "r²SCAN-D4": 2.25, "B2GP-PLYP-D3(BJ)": 2.02, "CCSD(T)": 1.9}, {"member": "e⁻ + Al(NH2)3 → Al(NH2)2 + NH2⁻", "ωB97M-V": 4.03, "PBE0-D3(BJ)": 3.84, "r²SCAN-D4": 3.79, "B2GP-PLYP-D3(BJ)": 3.9, "CCSD(T)": 3.88}], "agreement": {"margin": 0.05, "all methods": {"on_each_member's_sign": {"agree": 3, "disagree": 0}, "on_each_pair's_order": {"agree": 3, "disagree": 0}}, "PBE0-D3(BJ) against ωB97M-V": {"on_each_member's_sign": {"agree": 3, "disagree": 0}, "on_each_pair's_order": {"agree": 3, "disagree": 0}, "mean_difference": 0.0133, "mean_absolute_difference_as_percent_of_the_mean_size": 6.5, "mean_absolute_difference_in_changes_between_members_as_percent_of_their_mean_size": 23.3}, "r²SCAN-D4 against ωB97M-V": {"on_each_member's_sign": {"agree": 3, "disagree": 0}, "on_each_pair's_order": {"agree": 3, "disagree": 0}, "mean_difference": 0.0267, "mean_absolute_difference_as_percent_of_the_mean_size": 8.5, "mean_absolute_difference_in_changes_between_members_as_percent_of_their_mean_size": 30.9}, "B2GP-PLYP-D3(BJ) against ωB97M-V": {"on_each_member's_sign": {"agree": 3, "disagree": 0}, "on_each_pair's_order": {"agree": 3, "disagree": 0}, "mean_difference": 0.0, "mean_absolute_difference_as_percent_of_the_mean_size": 4.6, "mean_absolute_difference_in_changes_between_members_as_percent_of_their_mean_size": 15.7}, "CCSD(T) against ωB97M-V": {"on_each_member's_sign": {"agree": 3, "disagree": 0}, "on_each_pair's_order": {"agree": 3, "disagree": 0}, "mean_difference": -0.06, "mean_absolute_difference_as_percent_of_the_mean_size": 4.0, "mean_absolute_difference_in_changes_between_members_as_percent_of_their_mean_size": 11.2}}}, {"quantity": "the threshold at 0 K of dissociative ionisation, in eV", "methods_and_checks": ["A threshold is the least energy that an electron has to bring for the parts at rest, with no barrier or resonance calculated, and a negative one means that the step gives out energy. Single points in PySCF, in a triple-zeta basis with diffuse functions (quadruple zeta for CCSD(T)), on ωB97X-D3(BJ) structures, with a shared spin–orbit shift and, unless the value is vertical, zero-point energy. A member may never have been made. Each ion has the lowest form that any start reached. Other isomers weren't searched for, and may lie lower. The check that follows covers only the members that are marked as within it. On 16 measured thresholds of dissociative ionisation (of halomethanes, three hydrides and three carbonyls), ωB97M-V is off by a mean of 0.25 eV (2.1%), which passes the limit of 3% that was set beforehand, as do its trends."], "members": [{"member": "e⁻ + Al(NH2) → Al⁺ + NH2 + 2 e⁻", "ωB97M-V": 10.09, "PBE0-D3(BJ)": 10.29, "r²SCAN-D4": 10.33, "B2GP-PLYP-D3(BJ)": 10.21, "CCSD(T)": 10.33}, {"member": "e⁻ + Al(NH2)2 → Al(NH2)⁺ + NH2 + 2 e⁻", "ωB97M-V": 10.95, "PBE0-D3(BJ)": 11.01, "r²SCAN-D4": 10.98, "B2GP-PLYP-D3(BJ)": 11.0, "CCSD(T)": 11.1}, {"member": "e⁻ + Al(NH2)3 → Al(NH2)2⁺ + NH2 + 2 e⁻", "ωB97M-V": 11.17, "PBE0-D3(BJ)": 11.09, "r²SCAN-D4": 11.09, "B2GP-PLYP-D3(BJ)": 11.16, "CCSD(T)": 11.25}], "agreement": {"margin": 0.05, "all methods": {"on_each_member's_sign": {"agree": 3, "disagree": 0}, "on_each_pair's_order": {"agree": 3, "disagree": 0}}, "PBE0-D3(BJ) against ωB97M-V": {"on_each_member's_sign": {"agree": 3, "disagree": 0}, "on_each_pair's_order": {"agree": 3, "disagree": 0}, "mean_difference": 0.06, "mean_absolute_difference_as_percent_of_the_mean_size": 1.1, "mean_absolute_difference_in_changes_between_members_as_percent_of_their_mean_size": 25.9}, "r²SCAN-D4 against ωB97M-V": {"on_each_member's_sign": {"agree": 3, "disagree": 0}, "on_each_pair's_order": {"agree": 3, "disagree": 0}, "mean_difference": 0.0633, "mean_absolute_difference_as_percent_of_the_mean_size": 1.1, "mean_absolute_difference_in_changes_between_members_as_percent_of_their_mean_size": 29.6}, "B2GP-PLYP-D3(BJ) against ωB97M-V": {"on_each_member's_sign": {"agree": 3, "disagree": 0}, "on_each_pair's_order": {"agree": 3, "disagree": 0}, "mean_difference": 0.0533, "mean_absolute_difference_as_percent_of_the_mean_size": 0.6, "mean_absolute_difference_in_changes_between_members_as_percent_of_their_mean_size": 12.0}, "CCSD(T) against ωB97M-V": {"on_each_member's_sign": {"agree": 3, "disagree": 0}, "on_each_pair's_order": {"agree": 3, "disagree": 0}, "mean_difference": 0.157, "mean_absolute_difference_as_percent_of_the_mean_size": 1.5, "mean_absolute_difference_in_changes_between_members_as_percent_of_their_mean_size": 14.8}}}, {"quantity": "the threshold at 0 K of dissociative attachment, with the electron on what remains, in eV", "methods_and_checks": ["A threshold is the least energy that an electron has to bring for the parts at rest, with no barrier or resonance calculated, and a negative one means that the step gives out energy. Single points in PySCF, in a triple-zeta basis with diffuse functions (quadruple zeta for CCSD(T)), on ωB97X-D3(BJ) structures, with a shared spin–orbit shift and, unless the value is vertical, zero-point energy. A member may never have been made. Each ion has the lowest form that any start reached. Other isomers weren't searched for, and may lie lower. Thresholds of attachment aren't checked against measurements."], "members": [{"member": "e⁻ + Al(NH2) → Al⁻ + NH2", "ωB97M-V": 4.12, "PBE0-D3(BJ)": 3.7, "r²SCAN-D4": 3.58, "B2GP-PLYP-D3(BJ)": 4.02, "CCSD(T)": 3.93}, {"member": "e⁻ + Al(NH2)3 → Al(NH2)2⁻ + NH2", "ωB97M-V": 3.58, "PBE0-D3(BJ)": 3.44, "r²SCAN-D4": 3.45, "B2GP-PLYP-D3(BJ)": 3.6, "CCSD(T)": 3.51}], "agreement": {"margin": 0.05, "all methods": {"on_each_member's_sign": {"agree": 2, "disagree": 0}, "on_each_pair's_order": {"agree": 1, "disagree": 0}}, "PBE0-D3(BJ) against ωB97M-V": {"on_each_member's_sign": {"agree": 2, "disagree": 0}, "on_each_pair's_order": {"agree": 1, "disagree": 0}, "mean_difference": -0.28, "mean_absolute_difference_as_percent_of_the_mean_size": 7.3, "mean_absolute_difference_in_changes_between_members_as_percent_of_their_mean_size": 51.9}, "r²SCAN-D4 against ωB97M-V": {"on_each_member's_sign": {"agree": 2, "disagree": 0}, "on_each_pair's_order": {"agree": 1, "disagree": 0}, "mean_difference": -0.335, "mean_absolute_difference_as_percent_of_the_mean_size": 8.7, "mean_absolute_difference_in_changes_between_members_as_percent_of_their_mean_size": 75.9}, "B2GP-PLYP-D3(BJ) against ωB97M-V": {"on_each_member's_sign": {"agree": 2, "disagree": 0}, "on_each_pair's_order": {"agree": 1, "disagree": 0}, "mean_difference": -0.04, "mean_absolute_difference_as_percent_of_the_mean_size": 1.6, "mean_absolute_difference_in_changes_between_members_as_percent_of_their_mean_size": 22.2}, "CCSD(T) against ωB97M-V": {"on_each_member's_sign": {"agree": 2, "disagree": 0}, "on_each_pair's_order": {"agree": 1, "disagree": 0}, "mean_difference": -0.13, "mean_absolute_difference_as_percent_of_the_mean_size": 3.4, "mean_absolute_difference_in_changes_between_members_as_percent_of_their_mean_size": 22.2}}}]}